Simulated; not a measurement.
{"formula": "La2V2N5", "space_group": "P1", "property": "band gap", "method": {"name": "HSE06, without phonons or spin–orbit coupling", "program": "dft", "known_error": "In our tests on 44 magnetic insulators of 3d metals, HSE06 missed the measured gap, mostly an edge of absorption, by 0.7 eV on average, and was usually too wide."}, "notes": ["Whether the gap is direct is judged in the zone of the magnetic cell, which is twice as large as the crystal's primitive cell and folds its bands.", "HSE06 can open a false gap in a magnetic chalcogenide, pnictide or intermetallic compound of V, Cr, Fe, Co or Ni that is really a metal, or make a real gap far too wide: in one of our tests three times the measured one.", "The remaining notes are on the crystal's structure and ground state.", "r²SCAN can choose the wrong magnetic order, or give one to a crystal that really has none."], "caution": "The crystal's structure or ground state is in some doubt; see the notes after the results.", "structure": {"cell": {"a": 5.506, "b": 5.745, "c": 8.791, "alpha": 108.98, "beta": 108.02, "gamma": 90.02}, "sites": [["La", "1a", 0, 0, 0], ["La", "1a", 0.2299, 0.2492, 0.4429], ["La", "1a", 0.4988, 0.5353, 0], ["La", "1a", 0.7309, 0.7268, 0.4437], ["V", "1a", 0.1432, 0.6409, 0.2475], ["V", "1a", 0.3271, 0.9493, 0.713], ["V", "1a", 0.6419, 0.1395, 0.2443], ["V", "1a", 0.8258, 0.2979, 0.7108], ["N", "1a", 0.0092, 0.0342, 0.7201], ["N", "1a", 0.2495, 0.7204, 0.4956], ["N", "1a", 0.3283, 0.3775, 0.2047], ["N", "1a", 0.3564, 0.8886, 0.2324], ["N", "1a", 0.4766, 0.8878, 0.8967], ["N", "1a", 0.5085, 0.2217, 0.7204], ["N", "1a", 0.7471, 0.3067, 0.4933], ["N", "1a", 0.8292, 0.3627, 0.2051], ["N", "1a", 0.8575, 0.8769, 0.2327], ["N", "1a", 0.9768, 0.5462, 0.8903]], "relaxed_in": "r²SCAN", "starting_structure": "a calculated one from the Alexandria database"}, "values": {"band_gap_eV": 1.46, "gap_type": "direct", "least_direct_gap_eV": 1.46, "sizes_of_the_largest_moments_within_atomic_spheres_μB": {"V": 0.68}}, "ground_state": {"method": "r²SCAN", "program": "dft", "energy_above_hull_meV_per_atom": 11, "band_gap_eV": 0.43, "magnetic_order": "antiferromagnetic", "kind_of_order_is_decided_in_this_method": false}, "notes_on_the_results": {"notes": ["The remaining notes are on the crystal's structure and ground state.", "The crystal's structure is within 0.1 Å of space group Cc.", "The crystal's relaxation began in space group Ima2 with 18 atoms in the primitive cell, and didn't keep that symmetry.", "The magnetic order is undecided, since the states that were compared may fill their orbitals differently.", "The pattern of the opposed spins is in doubt, since the order that was lowest in rougher runs seems to lack a change of structure by which the ground state gained.", "Against the structure on which the magnetic orders were first compared, the lowest one's relaxation strains the crystal by up to 2.0% and shifts atoms by up to 0.30 Å.", "An earlier run with moments ended about 10 meV per atom below the ground state that is given, in a state of the electrons that the final runs didn't find again. So the crystal's energy is probably too high by about that, and the differences between its magnetic orders are in doubt."]}, "run_times": {"this_property": ["HSE06 single point with band energies (36 atoms, 18 k-points, bands at 6 k-points, spin-polarised): 2.9 min on 16 vCPUs (AMD EPYC)."]}}